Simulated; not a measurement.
{"formula": "Hf2ZrSn", "space_group": "P4/mmm", "property": "plasma frequency and Fermi velocity", "method": {"name": "r²SCAN", "program": "The DFT code and BoltzTraP2 26.3.1", "known_error": "In our tests on 28 metals, its plasma frequencies missed the measured ones by 13% in the median and were mostly too high, most of all in the magnets Fe and FeSn, at 1.7 and 2.6 times the measured."}, "notes": ["BoltzTraP2 interpolated the bands from 1386 irreducible k-points. The sums over the Fermi surface are at 300 K, without spin–orbit coupling. The plasma frequency is Drude's, unscreened. All electrons are taken to have one mean free path λ, which isn't calculated. Correlations that make electrons heavier are left out."], "structure": {"cell": {"a": 4.449, "c": 4.404}, "sites": [["Hf", "2e", 0, 0.5, 0.5], ["Zr", "1a", 0, 0, 0], ["Sn", "1c", 0.5, 0.5, 0]], "relaxed_in": "r²SCAN", "starting_structure": "a calculated one from the Alexandria database"}, "values": {"plasma_frequency_eV": 3.73, "rms_fermi_velocity_1e5_m_per_s": 3.8, "resistivity_times_mean_free_path_1e-16_ohm_m2": 14.4, "lowest_plasma_frequency_eV": 3.6, "highest_plasma_frequency_eV": 3.79, "resistivity_times_mean_free_path_along_best_axis_1e-16_ohm_m2": 14.3, "resistivity_times_mean_free_path_along_worst_axis_1e-16_ohm_m2": 14.6}, "ground_state": {"method": "r²SCAN", "program": "dft", "energy_above_hull_meV_per_atom": 71, "magnetic_order": "none"}, "notes_on_the_results": {"notes": ["The plasma frequency is 3.79 eV in the ab plane and 3.60 along c, with a root mean square of 3.73. On their own k-mesh, these sums have 0.80 states per eV and atom at the Fermi level.", "The resistivity times λ is 14.3 × 10⁻¹⁶ Ω m² in the ab plane and 14.6 along c, with a harmonic mean of 14.4."]}, "run_times": {"this_property": ["r²SCAN single point with band energies, 6 runs (4 atoms, 490 k-points): from 14 s (bands at 100 k-points) to 26 s (bands at 320 k-points) on 4 vCPUs (Intel Xeon), summing to 2.0 min.", "r²SCAN single point with band energies (4 atoms, 490 k-points, bands at 1,386 k-points): 19 s on 16 vCPUs (Intel Xeon).", "BoltzTraP2, band interpolation and Boltzmann transport, 4 runs (4 atoms, 4 bands): from 3 s (100 irreducible k-points) to 12 s (1,386 irreducible k-points) on 4 vCPUs (Intel Xeon), summing to 23 s.", "Together these used 15 vCPU-minutes."]}}